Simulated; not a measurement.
{"formula": "LiGaSe2", "space_group": "Pna2_1", "property": "the band gap in LAK, TASK, mTASK or HLE17, semilocal stand-ins for a hybrid", "method": {"name": "a meta-GGA made for gaps, starting from the crystal as relaxed in r²SCAN", "program": "VASP 6.6.1", "settings": {"functional": "HLE17"}, "run_in": "HLE17", "in_general": "Each meta-GGA is self-consistent on the ground state's structure and magnetic order, without spin–orbit coupling. Against measured gaps, our mean signed errors for s–p semiconductors and for insulators over 4.5 eV were: TASK +0.1 and −0.5 eV, mTASK +0.4 and +0.5, LAK −0.2 and −2.4, HLE17 −0.3 and −1.7, and r²SCAN −0.6 and −2.5. All were low for oxides with empty d shells, and TASK averaged −0.7 in oxides and fluorides. VASP gives the levels, and our own scripts find the band edges. Any check in GPAW calls Libxc through a wrapper of our own for LAK and HLE17, and makes some of its PAW files afresh.", "caveats": ["HLE17's authors scaled its exchange and correlation empirically, partly to match semiconductors' measured band gaps, and this crystal may have been among those used."]}, "structure": {"cell": {"a": 6.878, "b": 8.278, "c": 6.591}, "sites": [["Li", "4a", 0.0875, 0.1218, 0], ["Ga", "4a", 0.0729, 0.626, 0.0032], ["Se", "4a", 0.0662, 0.6184, 0.3704], ["Se", "4a", 0.0937, 0.1346, 0.3871]], "relaxed_in": "r²SCAN", "starting_structure": "a measured one from the Crystallography Open Database"}, "values": {"band_gap_in_HLE17_in_eV": 2.7, "excess_of_the_least_direct_gap_over_the_band_gap_in_HLE17_in_eV": 0}, "notes_on_the_results": {"notes": ["Band gap in HLE17, by VASP, on the structure that r²SCAN gave: 2.70 eV, direct, at Γ.", "Band gap in r²SCAN itself, by our DFT code in the ground state: 2.73 eV, direct, at Γ."]}, "run_times": {"this_calculation": ["VASP, HLE17 ground state and band-edge search (16 atoms, 36 k-points): 5.0 min on 16 vCPUs (AMD EPYC)."]}}